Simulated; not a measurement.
{"fragment": "CH3N", "formula": "CH3N", "face": "NiAl(100)", "about": "Part of a network of reactions for the thermal atomic layer deposition of NiAl on itself. The slab was cut from the crystal at rev-vdW-DF2's lattice (a = 2.881 Å), and is 8.6 Å thick, with its lowest 57% of atoms held and Al outermost. In rev-vdW-DF2 its surface energy is 26% above that of the lowest face that was tried, (110), at chemical potentials midway between those of the film's equilibria with its two neighbouring solids. In rev-vdW-DF2's tests of this slab with Cl, CO and an adatom, a finer k-mesh than the energies' moved an energy of adsorption by up to 0.02 eV (1.4%), a wider cell (where the site was the same) by 0.007 eV (0.4%), and more held layers by 0.03 eV (1.9%), where the percentages are of those energies' mean size.", "method": "Plane-wave PAW DFT. rev-vdW-DF2 made the structures and vibrations, from starts that learned potentials proposed, and r²SCAN+rVV10, optB88-vdW and RPBE are single points on those structures. optB88-vdW is close kin to rev-vdW-DF2, so their agreement shows little, and RPBE has no dispersion, so it binds large fragments too weakly. A star marks what is adsorbed. Each fragment is alone in its cell on a clean face, where a film that grows is crowded and rough. Energies are electronic, with no zero-point energy unless they say so. The slab is Al48Ni36, with its lowest 48 atoms held, in a cell of 1.00 nm² by 25 Å, with a dipole correction. Its k-mesh is 2×2 shifted for structures and 3×3 shifted for energies, which are extrapolated from a Gaussian smearing of 0.2 eV. Each energy had a search for lower electronic states. rev-vdW-DF2's also tested for a magnet, and the other methods have spin only where it found one. Free molecules and solids were relaxed in rev-vdW-DF2 too, in cells and meshes of their own, and each method has one cutoff for them and the slab. Atoms count as bonded within 1.22 times the sum of their covalent radii plus 0.1 Å, and hollows of different stacking aren't told apart. Wavenumbers are with the slab held still, so by the reduced mass the stretch of a bond to one of its atoms is too low, by up to about half where that atom is much the lighter.", "search": "The learned potential PET-MAD relaxed 40 starts, which were made by docking it at random sites. It then tried 16 changes to the lowest. Another learned potential relaxed 96 more starts. DFT relaxed 3 of the proposed structures.", "known_errors": ["Against 9 binding energies of H, O and small molecules on Ru, Rh and Ir, derived from measurements, the mean absolute error was 0.33 eV (29% of the mean size) in rev-vdW-DF2, 0.49 (43%) in r²SCAN+rVV10, 0.33 (29%) in optB88-vdW and 0.29 (25%) in RPBE. In rev-vdW-DF2, all of them were too strong. RPBE's error is mostly that of NH₃ and two alkanes, which it binds too weakly or not at all. In rev-vdW-DF2, 7 differences between them of over 0.2 eV (0.61 on average) were 25% off, and 100% had the right sign. So rev-vdW-DF2 missed our pass mark (0.2 eV and 25%, with differences under 50% off and 85% right in sign). Trends between faces are barely tested. No measured case had a halogen, a precursor or a large ligand, or was on Mo or a compound.", "A random 75 early fragments were searched again, about three times as hard and from another seed. In rev-vdW-DF2 that found a state over 0.1 eV lower (3% of a mean formation energy) in 6 of them, by at most 0.8 eV. The larger ones among them had had about 50 to 65 starts on PET-MAD, where later ones have 112."], "first_starts_that_became_something_else_on_PET-MAD": {"HCN* + 2 H*": 1}, "formation_energy_eV": {"reaction": "CH4(g) + NH3(g) → CH3N* + 2 H2(g)", "rev-vdW-DF2": -0.01, "r²SCAN+rVV10": 0.19, "optB88-vdW": -0.21, "RPBE": 0.66, "range": "0.87 eV, 325% of their mean size (0.40 eV without RPBE)", "signs": "differ"}, "in_rev-vdW-DF2": {"bonded": "N to 3 Al", "bonds_to_the_slab_Å": {"N5–Al(s)": [1.92, 2.03, 2.06]}, "own_bonds_Å": {"C1–H2": 1.1, "C1–H3": 1.1, "C1–H4": 1.1, "C1–N5": 1.48}, "bader_charge_e": -1.61, "bader_charges_e": {"C1": 0.31, "H2": -0.0, "H3": -0.01, "H4": -0.0, "N5": -1.9}, "work_function_eV": {"clean": 4.22, "with_it": 3.91}, "largest_move_of_a_slab_atom_Å": 0.62, "wavenumbers_cm-1": "130 134 193 318 352 404 1007 1096 1097 1391 1439 1444 2898 2956 2960", "poses_and_their_eV_above_it_on_the_structures_mesh": [["N to 2 Al", 0.0], ["N to 3 Al", 0.0]], "structure_Å": "C1 0.00 0.00 2.70; H2 0.24 -0.97 3.18; H3 -0.98 0.34 3.08; H4 0.75 0.74 3.03; N5 -0.01 -0.13 1.23; Al(s) -0.36 1.32 0.01; Al(s) 1.68 -0.41 0.09; Al(s) -1.43 -1.11 0.16"}, "run_times": ["a search for a fragment's poses with the learned potential PET-MAD (89 atoms): 236 s on 16 vCPUs (Intel Xeon).", "relaxations with a learned potential, and not DFT (89 atoms): 15 s on one shared H100.", "rev-vdW-DF2 relaxation of a slab, 4 runs (84 to 89 atoms): 53 to 113 s each on 16 vCPUs (AMD EPYC, Intel Xeon).", "rev-vdW-DF2 single point on a slab, with a search for lower electronic states, 4 runs (84 to 89 atoms): 25 to 516 s each on 16 vCPUs (AMD EPYC, Intel Xeon).", "r²SCAN+rVV10 single point on a slab, with a search for lower electronic states, 2 runs (84 to 89 atoms): 135 to 214 s each on 16 vCPUs (AMD EPYC, Intel Xeon).", "optB88-vdW single point on a slab, with a search for lower electronic states, 2 runs (84 to 89 atoms): 37 to 49 s each on 16 vCPUs (AMD EPYC).", "RPBE single point on a slab, with a search for lower electronic states, 2 runs (84 to 89 atoms): 34 to 58 s each on 16 vCPUs (AMD EPYC, Intel Xeon).", "rev-vdW-DF2 force constants of an adsorbate by finite differences in the DFT code (89 atoms): 340 s on 16 vCPUs (AMD EPYC)."]}